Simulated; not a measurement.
{"material": "amorphous Dy₀.₇Ga₀.₃O₁.₅ on GaN", "family": "amorphous insulators on GaN and silicon carbide", "design": {"channel": "GaN", "host": "Dy", "guest": "Ga", "share": 0.3, "nitrogen": 0}, "what": "one periodic stack of amorphous Dy₀.₇Ga₀.₃O₁.₅ and GaN(0001), with two interfaces", "formula": "Dy31Ga133H18N120O75", "method": "Quenched from the melt with the learned potential PET-MAD, and partly relaxed in r²SCAN (our DFT code) with the channel's inner planes held. The barriers use this stack's line-up, HSE06 edges for the channel, and dielectric-dependent PBE0 edges for the vibrating glass. The channel is two mirrored halves, whose backs are capped with hydrogen and face each other across a gap.", "check_against_measurements": {"summary": "Barriers for holes were compared with 18 photoemission values from three groups, mostly of simple oxides on GaN. A change of insulator within one group's values was 0.63 eV off, against 1.03 eV for predicting no change, but among the metal oxides alone it was hardly better than predicting no change. Barriers for electrons failed the same check (1.6 eV off, no better than no change), and oxynitrides, the interface's own dipole and the other properties are unchecked.", "properties": {"barrier for holes": {"bar": "missed, with an error in a change of 0.63 eV, where 0.5 was allowed and predicting no change gives 1.03", "least_change_taken_as_resolved": "0.65 eV"}}, "failed": {"barrier for electrons": "an error in a change of 1.63 eV, against a bar of 0.50 and 1.60 for predicting no change"}}, "caveats": ["The learned potential treated Dy as Y. DFT has Dy with its 4f shell in the core, so the edges leave out any 4f levels.", "The hybrid's gaps of these glasses can miss those of real films by about 2 eV either way. Silica's is 9.9 eV against a measured 8.9 (Afanas'ev and Stesmans, 2000), and MgO's barriers on GaN are 2.3 eV for holes and 0.1 for electrons, against a measured 1.2 and 2.8 (Supardan and colleagues, 2019)."], "caution": "Some of these results are doubtful; see the notes after them.", "quench_ps": 13.8, "barriers_ev": {"electrons": 0.978, "holes": 1.338}, "r2scan_gap_at_one_k_point_ev": 2.206, "largest_force_left_ev_angstrom": 0.388, "structure_from_learned_potential": {"lattice_angstrom": [[9.567, 5.524, 0.0], [-9.567, 5.524, 0.0], [0.0, 0.0, 46.949]], "sites_fractional": [["Ga", 0.9991, 0.499, 0.5974], ["Ga", 0.1672, 0.8328, 0.5981], ["Ga", 0.9998, 0.9985, 0.5945], ["Ga", 0.1677, 0.329, 0.5976], ["Ga", 0.3317, 0.6632, 0.5995], ["Ga", 0.3357, 0.1659, 0.5987], ["Ga", 0.4977, 0.4931, 0.5968], ["Ga", 0.6612, 0.8309, 0.5941], ["Ga", 0.4998, 0.9985, 0.5962], ["Ga", 0.6629, 0.3292, 0.5991], ["Ga", 0.8321, 0.6683, 0.5985], ["Ga", 0.8306, 0.1615, 0.5976], ["N", 0.1659, 0.6651, 0.5844], ["N", 0.3321, 0.9999, 0.5839], ["N", 0.1697, 0.1652, 0.5836], ["N", 0.3317, 0.4979, 0.5846], ["N", 0.4937, 0.8292, 0.5828], ["N", 0.4998, 0.3286, 0.5834], ["N", 0.6644, 0.6632, 0.5835], ["N", 0.8317, 0.999, 0.5826], ["N", 0.6684, 0.1668, 0.5843], ["N", 0.8297, 0.4982, 0.585], ["N", 0.0003, 0.8301, 0.5837], ["N", 0.999, 0.3291, 0.5848], ["Ga", 0.1671, 0.6668, 0.5428], ["Ga", 0.3327, 0.0003, 0.5425], ["Ga", 0.1682, 0.1672, 0.5422], ["Ga", 0.3333, 0.5004, 0.5427], ["Ga", 0.4982, 0.8324, 0.5418], ["Ga", 0.5, 0.3323, 0.5423], ["Ga", 0.6667, 0.6657, 0.5421], ["Ga", 0.8332, 0.0005, 0.5415], ["Ga", 0.6671, 0.1672, 0.5425], ["Ga", 0.8324, 0.4996, 0.543], ["Ga", 0.0002, 0.832, 0.5422], ["Ga", 0.9999, 0.3327, 0.5427], ["N", 0.0, 0.5, 0.5287], ["N", 0.1667, 0.8333, 0.5287], ["N", 0.0, 0.0, 0.5287], ["N", 0.1667, 0.3333, 0.5287], ["N", 0.3333, 0.6667, 0.5287], ["N", 0.3333, 0.1667, 0.5287], ["N", 0.5, 0.5, 0.5287], ["N", 0.6667, 0.8333, 0.5287], ["N", 0.5, 0.0, 0.5287], ["N", 0.6667, 0.3333, 0.5287], ["N", 0.8333, 0.6667, 0.5287], ["N", 0.8333, 0.1667, 0.5287], ["Ga", 0.0, 0.5, 0.487], ["Ga", 0.1667, 0.8333, 0.487], ["Ga", 0.0, 0.0, 0.487], ["Ga", 0.1667, 0.3333, 0.487], ["Ga", 0.3333, 0.6667, 0.487], ["Ga", 0.3333, 0.1667, 0.487], ["Ga", 0.5, 0.5, 0.487], ["Ga", 0.6667, 0.8333, 0.487], ["Ga", 0.5, 0.0, 0.487], ["Ga", 0.6667, 0.3333, 0.487], ["Ga", 0.8333, 0.6667, 0.487], ["Ga", 0.8333, 0.1667, 0.487], ["N", 0.1667, 0.6667, 0.4733], ["N", 0.3333, 1.0, 0.4733], ["N", 0.1667, 0.1667, 0.4733], ["N", 0.3333, 0.5, 0.4733], ["N", 0.5, 0.8333, 0.4733], ["N", 0.5, 0.3333, 0.4733], ["N", 0.6667, 0.6667, 0.4733], ["N", 0.8333, 1.0, 0.4733], ["N", 0.6667, 0.1667, 0.4733], ["N", 0.8333, 0.5, 0.4733], ["N", 0.0, 0.8333, 0.4733], ["N", 1.0, 0.3333, 0.4733], ["Ga", 0.1667, 0.6667, 0.4317], ["Ga", 0.3333, 1.0, 0.4317], ["Ga", 0.1667, 0.1667, 0.4317], ["Ga", 0.3333, 0.5, 0.4317], ["Ga", 0.5, 0.8333, 0.4317], ["Ga", 0.5, 0.3333, 0.4317], ["Ga", 0.6667, 0.6667, 0.4317], ["Ga", 0.8333, 1.0, 0.4317], ["Ga", 0.6667, 0.1667, 0.4317], ["Ga", 0.8333, 0.5, 0.4317], ["Ga", 0.0, 0.8333, 0.4317], ["Ga", 1.0, 0.3333, 0.4317], ["N", 0.0, 0.5, 0.418], ["N", 0.1667, 0.8333, 0.418], ["N", 0.0, 0.0, 0.418], ["N", 0.1667, 0.3333, 0.418], ["N", 0.3333, 0.6667, 0.418], ["N", 0.3333, 0.1667, 0.418], ["N", 0.5, 0.5, 0.418], ["N", 0.6667, 0.8333, 0.418], ["N", 0.5, 0.0, 0.418], ["N", 0.6667, 0.3333, 0.418], ["N", 0.8333, 0.6667, 0.418], ["N", 0.8333, 0.1667, 0.418], ["Ga", 0.0, 0.5, 0.3763], ["Ga", 0.1667, 0.8333, 0.3763], ["Ga", 0.0, 0.0, 0.3763], ["Ga", 0.1667, 0.3333, 0.3763], ["Ga", 0.3333, 0.6667, 0.3763], ["Ga", 0.3333, 0.1667, 0.3763], ["Ga", 0.5, 0.5, 0.3763], ["Ga", 0.6667, 0.8333, 0.3763], ["Ga", 0.5, 0.0, 0.3763], ["Ga", 0.6667, 0.3333, 0.3763], ["Ga", 0.8333, 0.6667, 0.3763], ["Ga", 0.8333, 0.1667, 0.3763], ["N", 0.1667, 0.6667, 0.3627], ["N", 0.3333, 1.0, 0.3627], ["N", 0.1667, 0.1667, 0.3627], ["N", 0.3333, 0.5, 0.3627], ["N", 0.5, 0.8333, 0.3627], ["N", 0.5, 0.3333, 0.3627], ["N", 0.6667, 0.6667, 0.3627], ["N", 0.8333, 1.0, 0.3627], ["N", 0.6667, 0.1667, 0.3627], ["N", 0.8333, 0.5, 0.3627], ["N", 0.0, 0.8333, 0.3627], ["N", 1.0, 0.3333, 0.3627], ["H", 0.3333, 1.0, 0.341], ["H", 0.1667, 0.1667, 0.341], ["H", 0.3333, 0.5, 0.341], ["H", 0.5, 0.8333, 0.341], ["H", 0.6667, 0.6667, 0.341], ["H", 0.6667, 0.1667, 0.341], ["H", 0.8333, 0.5, 0.341], ["H", 0.0, 0.8333, 0.341], ["H", 1.0, 0.3333, 0.341], ["Ga", 0.9941, 0.4961, 0.0012], ["Ga", 0.1698, 0.837, 0.0014], ["Ga", 0.0001, 0.0064, 0.9982], ["Ga", 0.1627, 0.3317, 0.9979], ["Ga", 0.3407, 0.6673, 0.0022], ["Ga", 0.3333, 0.1697, 0.9981], ["Ga", 0.499, 0.4991, 0.9998], ["Ga", 0.6702, 0.8359, 0.0031], ["Ga", 0.501, 0.9992, 0.0012], ["Ga", 0.6609, 0.3312, 0.9976], ["Ga", 0.8275, 0.661, 0.9993], ["Ga", 0.8352, 0.1703, 0.9995], ["N", 0.1671, 0.6654, 0.0127], ["N", 0.3353, 0.0047, 0.0136], ["N", 0.1677, 0.1684, 0.0127], ["N", 0.3309, 0.4949, 0.0134], ["N", 0.5018, 0.8348, 0.0156], ["N", 0.4982, 0.3335, 0.013], ["N", 0.6645, 0.6641, 0.0141], ["N", 0.8365, 0.0054, 0.014], ["N", 0.6677, 0.1696, 0.013], ["N", 0.828, 0.4958, 0.0136], ["N", 0.9974, 0.8339, 0.0121], ["N", 0.0003, 0.3338, 0.014], ["Ga", 0.1666, 0.6663, 0.0552], ["Ga", 0.334, 0.0015, 0.0553], ["Ga", 0.1671, 0.167, 0.0545], ["Ga", 0.3327, 0.4982, 0.0551], ["Ga", 0.5003, 0.8339, 0.0564], ["Ga", 0.5, 0.3331, 0.0548], ["Ga", 0.6663, 0.6656, 0.0555], ["Ga", 0.8348, 0.0016, 0.0554], ["Ga", 0.6675, 0.168, 0.0548], ["Ga", 0.8319, 0.499, 0.0551], ["Ga", 0.999, 0.8337, 0.0545], ["Ga", 0.0004, 0.333, 0.0553], ["N", 0.0, 0.5, 0.069], ["N", 0.1667, 0.8333, 0.069], ["N", 0.0, 0.0, 0.069], ["N", 0.1667, 0.3333, 0.069], ["N", 0.3333, 0.6667, 0.069], ["N", 0.3333, 0.1667, 0.069], ["N", 0.5, 0.5, 0.069], ["N", 0.6667, 0.8333, 0.069], ["N", 0.5, 0.0, 0.069], ["N", 0.6667, 0.3333, 0.069], ["N", 0.8333, 0.6667, 0.069], ["N", 0.8333, 0.1667, 0.069], ["Ga", 0.0, 0.5, 0.1106], ["Ga", 0.1667, 0.8333, 0.1106], ["Ga", 0.0, 0.0, 0.1106], ["Ga", 0.1667, 0.3333, 0.1106], ["Ga", 0.3333, 0.6667, 0.1106], ["Ga", 0.3333, 0.1667, 0.1106], ["Ga", 0.5, 0.5, 0.1106], ["Ga", 0.6667, 0.8333, 0.1106], ["Ga", 0.5, 0.0, 0.1106], ["Ga", 0.6667, 0.3333, 0.1106], ["Ga", 0.8333, 0.6667, 0.1106], ["Ga", 0.8333, 0.1667, 0.1106], ["N", 0.1667, 0.6667, 0.1243], ["N", 0.3333, 1.0, 0.1243], ["N", 0.1667, 0.1667, 0.1243], ["N", 0.3333, 0.5, 0.1243], ["N", 0.5, 0.8333, 0.1243], ["N", 0.5, 0.3333, 0.1243], ["N", 0.6667, 0.6667, 0.1243], ["N", 0.8333, 1.0, 0.1243], ["N", 0.6667, 0.1667, 0.1243], ["N", 0.8333, 0.5, 0.1243], ["N", 0.0, 0.8333, 0.1243], ["N", 1.0, 0.3333, 0.1243], ["Ga", 0.1667, 0.6667, 0.166], ["Ga", 0.3333, 1.0, 0.166], ["Ga", 0.1667, 0.1667, 0.166], ["Ga", 0.3333, 0.5, 0.166], ["Ga", 0.5, 0.8333, 0.166], ["Ga", 0.5, 0.3333, 0.166], ["Ga", 0.6667, 0.6667, 0.166], ["Ga", 0.8333, 1.0, 0.166], ["Ga", 0.6667, 0.1667, 0.166], ["Ga", 0.8333, 0.5, 0.166], ["Ga", 0.0, 0.8333, 0.166], ["Ga", 1.0, 0.3333, 0.166], ["N", 0.0, 0.5, 0.1796], ["N", 0.1667, 0.8333, 0.1796], ["N", 0.0, 0.0, 0.1796], ["N", 0.1667, 0.3333, 0.1796], ["N", 0.3333, 0.6667, 0.1796], ["N", 0.3333, 0.1667, 0.1796], ["N", 0.5, 0.5, 0.1796], ["N", 0.6667, 0.8333, 0.1796], ["N", 0.5, 0.0, 0.1796], ["N", 0.6667, 0.3333, 0.1796], ["N", 0.8333, 0.6667, 0.1796], ["N", 0.8333, 0.1667, 0.1796], ["Ga", 0.0, 0.5, 0.2213], ["Ga", 0.1667, 0.8333, 0.2213], ["Ga", 0.0, 0.0, 0.2213], ["Ga", 0.1667, 0.3333, 0.2213], ["Ga", 0.3333, 0.6667, 0.2213], ["Ga", 0.3333, 0.1667, 0.2213], ["Ga", 0.5, 0.5, 0.2213], ["Ga", 0.6667, 0.8333, 0.2213], ["Ga", 0.5, 0.0, 0.2213], ["Ga", 0.6667, 0.3333, 0.2213], ["Ga", 0.8333, 0.6667, 0.2213], ["Ga", 0.8333, 0.1667, 0.2213], ["N", 0.1667, 0.6667, 0.2349], ["N", 0.3333, 1.0, 0.2349], ["N", 0.1667, 0.1667, 0.2349], ["N", 0.3333, 0.5, 0.2349], ["N", 0.5, 0.8333, 0.2349], ["N", 0.5, 0.3333, 0.2349], ["N", 0.6667, 0.6667, 0.2349], ["N", 0.8333, 1.0, 0.2349], ["N", 0.6667, 0.1667, 0.2349], ["N", 0.8333, 0.5, 0.2349], ["N", 0.0, 0.8333, 0.2349], ["N", 1.0, 0.3333, 0.2349], ["H", 0.3333, 1.0, 0.2566], ["H", 0.1667, 0.1667, 0.2566], ["H", 0.3333, 0.5, 0.2566], ["H", 0.5, 0.8333, 0.2566], ["H", 0.6667, 0.6667, 0.2566], ["H", 0.6667, 0.1667, 0.2566], ["H", 0.8333, 0.5, 0.2566], ["H", 0.0, 0.8333, 0.2566], ["H", 1.0, 0.3333, 0.2566], ["O", 0.1826, 0.8452, 0.6379], ["Dy", 0.621, 0.6639, 0.6608], ["O", 0.5074, 0.4646, 0.8092], ["O", 0.7982, 0.3151, 0.831], ["O", 0.8946, 0.0892, 0.8188], ["O", 0.0026, 0.6689, 0.9139], ["O", 0.4823, 0.1032, 0.7969], ["O", 0.6474, 0.3149, 0.6391], ["O", 0.0737, 0.3433, 0.7057], ["O", 0.9996, 0.679, 0.6872], ["O", 0.0435, 0.9557, 0.7939], ["O", 0.5545, 0.0555, 0.9051], ["O", 0.3421, 0.3565, 0.688], ["Dy", 0.9988, 0.832, 0.9421], ["Ga", 0.9415, 0.0256, 0.7759], ["Dy", 0.6724, 0.0026, 0.9371], ["O", 0.6451, 0.4924, 0.6824], ["O", 0.6616, 0.8409, 0.6329], ["Dy", 0.284, 0.3546, 0.7923], ["O", 0.7632, 0.2086, 0.7721], ["O", 0.1838, 0.8435, 0.9618], ["Ga", 0.7254, 0.9259, 0.8312], ["O", 0.6369, 0.3337, 0.9581], ["O", 0.8409, 0.1799, 0.9595], ["Dy", 0.1426, 0.1935, 0.7247], ["Dy", 0.1891, 0.9377, 0.7643], ["Dy", 0.3024, 0.5294, 0.7096], ["Ga", 0.4008, 0.847, 0.7216], ["O", 0.835, 0.6819, 0.6381], ["O", 0.5264, 0.2399, 0.8508], ["O", 0.1225, 0.08, 0.6842], ["Dy", 0.476, 0.3849, 0.8682], ["Dy", 0.9851, 0.7533, 0.8197], ["O", 0.9567, 0.9989, 0.7362], ["Dy", 0.2699, 0.6874, 0.8242], ["O", 0.5277, 0.6536, 0.7018], ["O", 0.7133, 0.0596, 0.7102], ["Ga", 0.0514, 0.6451, 0.7211], ["O", 0.2014, 0.8243, 0.8005], ["Dy", 0.0232, 0.8672, 0.6657], ["O", 0.1333, 0.3154, 0.9588], ["Dy", 0.1092, 0.439, 0.8737], ["O", 0.2619, 0.2131, 0.8294], ["Dy", 0.1632, 0.1813, 0.9267], ["O", 0.8638, 0.3183, 0.906], ["O", 0.8135, 0.865, 0.6803], ["Ga", 0.3412, 0.8369, 0.6501], ["Dy", 0.5802, 0.9845, 0.7772], ["O", 0.0098, 0.0176, 0.9588], ["Dy", 0.8327, 0.5055, 0.663], ["O", 0.4057, 0.9885, 0.7437], ["Dy", 0.1474, 0.8005, 0.8812], ["Ga", 0.8255, 0.9732, 0.649], ["O", 0.2912, 0.1553, 0.7477], ["Dy", 0.8566, 0.2677, 0.7282], ["O", 0.5121, 0.8156, 0.7449], ["O", 0.8201, 0.3202, 0.6851], ["O", 0.3207, 0.6079, 0.8633], ["O", 0.9824, 0.4826, 0.9612], ["Dy", 0.9954, 0.3259, 0.6608], ["O", 0.6747, 0.8361, 0.9644], ["O", 0.8065, 0.5783, 0.7945], ["O", 0.5008, 0.477, 0.6354], ["Ga", 0.4578, 0.1714, 0.7337], ["Dy", 0.1884, 0.6554, 0.9417], ["O", 0.6338, 0.4381, 0.9029], ["Dy", 0.6173, 0.1179, 0.6727], ["O", 0.3337, 0.6751, 0.6388], ["O", 0.5038, 0.5091, 0.9586], ["O", 0.157, 0.3093, 0.6372], ["O", 0.1676, 0.4504, 0.812], ["O", 0.2291, 0.6765, 0.7221], ["Dy", 0.7234, 0.8647, 0.7247], ["O", 0.7056, 0.647, 0.7469], ["O", 0.9837, 0.4795, 0.6361], ["Ga", 0.5072, 0.3359, 0.6599], ["O", 0.5077, 0.9942, 0.9624], ["Dy", 0.6493, 0.6808, 0.7944], ["O", 0.0179, 0.7554, 0.7462], ["O", 0.9034, 0.4884, 0.7387], ["O", 0.5439, 0.8194, 0.8131], ["O", 0.0574, 0.2246, 0.7705], ["Ga", 0.2278, 0.2237, 0.6602], ["Dy", 0.8147, 0.4801, 0.9295], ["Ga", 0.9884, 0.3365, 0.9404], ["O", 0.5739, 0.777, 0.9138], ["O", 0.7483, 0.9127, 0.7741], ["Dy", 0.9392, 0.2935, 0.8024], ["O", 0.6854, 0.9987, 0.8623], ["Dy", 0.0572, 0.0871, 0.8471], ["O", 0.9889, 0.997, 0.6334], ["Ga", 0.5023, 0.3615, 0.9377], ["O", 0.1621, 0.9812, 0.9111], ["O", 0.8223, 0.1368, 0.6397], ["Ga", 0.8423, 0.6022, 0.7561], ["Dy", 0.3369, 0.0477, 0.8311], ["O", 0.0891, 0.2279, 0.882], ["O", 0.421, 0.9022, 0.6852], ["O", 0.8271, 0.6459, 0.9604], ["Dy", 0.6372, 0.3257, 0.8015], ["O", 0.3695, 0.2956, 0.9073], ["O", 0.1388, 0.4728, 0.9167], ["Dy", 0.4727, 0.8282, 0.8808], ["O", 0.3071, 0.8134, 0.9105], ["O", 0.5878, 0.3329, 0.7525], ["Dy", 0.6966, 0.2052, 0.8721], ["O", 0.1051, 0.922, 0.8504], ["Ga", 0.5275, 0.6811, 0.947], ["Dy", 0.5382, 0.4629, 0.7234], ["O", 0.5013, 0.2124, 0.6949], ["O", 0.3668, 0.6677, 0.9631], ["O", 0.0698, 0.6317, 0.8473], ["O", 0.7897, 0.7969, 0.8297], ["O", 0.3443, 0.1881, 0.9579], ["O", 0.345, 0.8809, 0.8527], ["Dy", 0.3709, 0.0192, 0.9324], ["O", 0.3478, 0.1892, 0.6388], ["O", 0.4932, 0.9966, 0.6347], ["O", 0.3396, 0.437, 0.7459]]}, "structure_after_r2scan": {"lattice_angstrom": [[9.567, 5.524, 0.0], [-9.567, 5.524, 0.0], [0.0, 0.0, 46.949]], "sites_fractional": [["Ga", 0.0, 0.5019, 0.5988], ["Ga", 0.1669, 0.8352, 0.599], ["Ga", 1.0, 0.9999, 0.5951], ["Ga", 0.1684, 0.332, 0.5984], ["Ga", 0.3324, 0.6679, 0.5998], ["Ga", 0.3358, 0.1689, 0.5983], ["Ga", 0.4983, 0.5005, 0.5945], ["Ga", 0.6624, 0.8343, 0.5941], ["Ga", 0.5028, 0.0032, 0.5986], ["Ga", 0.6682, 0.3333, 0.5976], ["Ga", 0.8331, 0.6704, 0.5996], ["Ga", 0.833, 0.164, 0.598], ["N", 0.1655, 0.6678, 0.585], ["N", 0.334, 0.0024, 0.5848], ["N", 0.1698, 0.1675, 0.584], ["N", 0.3298, 0.5013, 0.5842], ["N", 0.4952, 0.8345, 0.5834], ["N", 0.5011, 0.3325, 0.5833], ["N", 0.668, 0.6681, 0.5832], ["N", 0.8333, 0.0015, 0.5826], ["N", 0.6696, 0.1678, 0.5844], ["N", 0.8333, 0.5028, 0.5849], ["N", 0.0006, 0.832, 0.5842], ["N", 0.0004, 0.333, 0.5853], ["Ga", 0.1667, 0.667, 0.5432], ["Ga", 0.3333, 0.0002, 0.543], ["Ga", 0.168, 0.1675, 0.5424], ["Ga", 0.332, 0.5007, 0.5425], ["Ga", 0.4981, 0.8333, 0.5423], ["Ga", 0.5001, 0.3324, 0.542], ["Ga", 0.668, 0.6669, 0.542], ["Ga", 0.8335, 0.0009, 0.5416], ["Ga", 0.6669, 0.1665, 0.5426], ["Ga", 0.8335, 0.5009, 0.5431], ["Ga", 0.0001, 0.8321, 0.5426], ["Ga", 0.0, 0.3334, 0.5431], ["N", 0.0, 0.5, 0.5287], ["N", 0.1667, 0.8333, 0.5287], ["N", 0.0, 0.0, 0.5287], ["N", 0.1667, 0.3333, 0.5287], ["N", 0.3333, 0.6667, 0.5287], ["N", 0.3333, 0.1667, 0.5287], ["N", 0.5, 0.5, 0.5287], ["N", 0.6667, 0.8333, 0.5287], ["N", 0.5, 0.0, 0.5287], ["N", 0.6667, 0.3333, 0.5287], ["N", 0.8333, 0.6667, 0.5287], ["N", 0.8333, 0.1667, 0.5287], ["Ga", 0.0, 0.5, 0.487], ["Ga", 0.1667, 0.8333, 0.487], ["Ga", 0.0, 0.0, 0.487], ["Ga", 0.1667, 0.3333, 0.487], ["Ga", 0.3333, 0.6667, 0.487], ["Ga", 0.3333, 0.1667, 0.487], ["Ga", 0.5, 0.5, 0.487], ["Ga", 0.6667, 0.8333, 0.487], ["Ga", 0.5, 0.0, 0.487], ["Ga", 0.6667, 0.3333, 0.487], ["Ga", 0.8333, 0.6667, 0.487], ["Ga", 0.8333, 0.1667, 0.487], ["N", 0.1667, 0.6667, 0.4733], ["N", 0.3333, 1.0, 0.4733], ["N", 0.1667, 0.1667, 0.4733], ["N", 0.3333, 0.5, 0.4733], ["N", 0.5, 0.8333, 0.4733], ["N", 0.5, 0.3333, 0.4733], ["N", 0.6667, 0.6667, 0.4733], ["N", 0.8333, 1.0, 0.4733], ["N", 0.6667, 0.1667, 0.4733], ["N", 0.8333, 0.5, 0.4733], ["N", 0.0, 0.8333, 0.4733], ["N", 1.0, 0.3333, 0.4733], ["Ga", 0.1667, 0.6667, 0.4317], ["Ga", 0.3333, 1.0, 0.4317], ["Ga", 0.1667, 0.1667, 0.4317], ["Ga", 0.3333, 0.5, 0.4317], ["Ga", 0.5, 0.8333, 0.4317], ["Ga", 0.5, 0.3333, 0.4317], ["Ga", 0.6667, 0.6667, 0.4317], ["Ga", 0.8333, 1.0, 0.4317], ["Ga", 0.6667, 0.1667, 0.4317], ["Ga", 0.8333, 0.5, 0.4317], ["Ga", 0.0, 0.8333, 0.4317], ["Ga", 1.0, 0.3333, 0.4317], ["N", 0.0, 0.5, 0.418], ["N", 0.1667, 0.8333, 0.418], ["N", 0.0, 0.0, 0.418], ["N", 0.1667, 0.3333, 0.418], ["N", 0.3333, 0.6667, 0.418], ["N", 0.3333, 0.1667, 0.418], ["N", 0.5, 0.5, 0.418], ["N", 0.6667, 0.8333, 0.418], ["N", 0.5, 0.0, 0.418], ["N", 0.6667, 0.3333, 0.418], ["N", 0.8333, 0.6667, 0.418], ["N", 0.8333, 0.1667, 0.418], ["Ga", 0.0, 0.5, 0.3763], ["Ga", 0.1667, 0.8333, 0.3763], ["Ga", 0.0, 0.0, 0.3763], ["Ga", 0.1667, 0.3333, 0.3763], ["Ga", 0.3333, 0.6667, 0.3763], ["Ga", 0.3333, 0.1667, 0.3763], ["Ga", 0.5, 0.5, 0.3763], ["Ga", 0.6667, 0.8333, 0.3763], ["Ga", 0.5, 0.0, 0.3763], ["Ga", 0.6667, 0.3333, 0.3763], ["Ga", 0.8333, 0.6667, 0.3763], ["Ga", 0.8333, 0.1667, 0.3763], ["N", 0.1667, 0.6667, 0.3627], ["N", 0.3333, 1.0, 0.3627], ["N", 0.1667, 0.1667, 0.3627], ["N", 0.3333, 0.5, 0.3627], ["N", 0.5, 0.8333, 0.3627], ["N", 0.5, 0.3333, 0.3627], ["N", 0.6667, 0.6667, 0.3627], ["N", 0.8333, 1.0, 0.3627], ["N", 0.6667, 0.1667, 0.3627], ["N", 0.8333, 0.5, 0.3627], ["N", 0.0, 0.8333, 0.3627], ["N", 1.0, 0.3333, 0.3627], ["H", 0.3333, 1.0, 0.341], ["H", 0.1667, 0.1667, 0.341], ["H", 0.3333, 0.5, 0.341], ["H", 0.5, 0.8333, 0.341], ["H", 0.6667, 0.6667, 0.341], ["H", 0.6667, 0.1667, 0.341], ["H", 0.8333, 0.5, 0.341], ["H", 0.0, 0.8333, 0.341], ["H", 1.0, 0.3333, 0.341], ["Ga", 0.9955, 0.4959, 0.0012], ["Ga", 0.17, 0.8357, 0.0008], ["Ga", 0.0018, 0.0058, 0.9977], ["Ga", 0.1636, 0.3305, 0.9983], ["Ga", 0.3402, 0.6662, 0.0018], ["Ga", 0.335, 0.1705, 0.9973], ["Ga", 0.5009, 0.4987, 0.9988], ["Ga", 0.6703, 0.8347, 0.0022], ["Ga", 0.5022, 0.9985, 0.0009], ["Ga", 0.662, 0.3315, 0.9981], ["Ga", 0.8298, 0.6614, 0.9989], ["Ga", 0.8351, 0.1688, 0.9994], ["N", 0.1679, 0.6651, 0.0128], ["N", 0.3359, 0.0045, 0.013], ["N", 0.1694, 0.1674, 0.0126], ["N", 0.3328, 0.4948, 0.0132], ["N", 0.5023, 0.8337, 0.0153], ["N", 0.4984, 0.3333, 0.013], ["N", 0.666, 0.6638, 0.0137], ["N", 0.8371, 0.0038, 0.0136], ["N", 0.6683, 0.1689, 0.0131], ["N", 0.8298, 0.4964, 0.0136], ["N", 0.9991, 0.8338, 0.0121], ["N", 0.0005, 0.3327, 0.0139], ["Ga", 0.1668, 0.6664, 0.0551], ["Ga", 0.334, 0.0017, 0.0549], ["Ga", 0.1674, 0.1667, 0.0544], ["Ga", 0.3332, 0.4981, 0.0549], ["Ga", 0.5004, 0.8338, 0.0561], ["Ga", 0.4995, 0.3331, 0.0546], ["Ga", 0.6664, 0.6655, 0.0552], ["Ga", 0.8347, 0.0013, 0.0551], ["Ga", 0.6675, 0.1678, 0.0548], ["Ga", 0.8321, 0.4993, 0.055], ["Ga", 0.9991, 0.8337, 0.0543], ["Ga", 0.0003, 0.3328, 0.0552], ["N", 0.0, 0.5, 0.069], ["N", 0.1667, 0.8333, 0.069], ["N", 0.0, 0.0, 0.069], ["N", 0.1667, 0.3333, 0.069], ["N", 0.3333, 0.6667, 0.069], ["N", 0.3333, 0.1667, 0.069], ["N", 0.5, 0.5, 0.069], ["N", 0.6667, 0.8333, 0.069], ["N", 0.5, 0.0, 0.069], ["N", 0.6667, 0.3333, 0.069], ["N", 0.8333, 0.6667, 0.069], ["N", 0.8333, 0.1667, 0.069], ["Ga", 0.0, 0.5, 0.1106], ["Ga", 0.1667, 0.8333, 0.1106], ["Ga", 0.0, 0.0, 0.1106], ["Ga", 0.1667, 0.3333, 0.1106], ["Ga", 0.3333, 0.6667, 0.1106], ["Ga", 0.3333, 0.1667, 0.1106], ["Ga", 0.5, 0.5, 0.1106], ["Ga", 0.6667, 0.8333, 0.1106], ["Ga", 0.5, 0.0, 0.1106], ["Ga", 0.6667, 0.3333, 0.1106], ["Ga", 0.8333, 0.6667, 0.1106], ["Ga", 0.8333, 0.1667, 0.1106], ["N", 0.1667, 0.6667, 0.1243], ["N", 0.3333, 1.0, 0.1243], ["N", 0.1667, 0.1667, 0.1243], ["N", 0.3333, 0.5, 0.1243], ["N", 0.5, 0.8333, 0.1243], ["N", 0.5, 0.3333, 0.1243], ["N", 0.6667, 0.6667, 0.1243], ["N", 0.8333, 1.0, 0.1243], ["N", 0.6667, 0.1667, 0.1243], ["N", 0.8333, 0.5, 0.1243], ["N", 0.0, 0.8333, 0.1243], ["N", 1.0, 0.3333, 0.1243], ["Ga", 0.1667, 0.6667, 0.166], ["Ga", 0.3333, 1.0, 0.166], ["Ga", 0.1667, 0.1667, 0.166], ["Ga", 0.3333, 0.5, 0.166], ["Ga", 0.5, 0.8333, 0.166], ["Ga", 0.5, 0.3333, 0.166], ["Ga", 0.6667, 0.6667, 0.166], ["Ga", 0.8333, 1.0, 0.166], ["Ga", 0.6667, 0.1667, 0.166], ["Ga", 0.8333, 0.5, 0.166], ["Ga", 0.0, 0.8333, 0.166], ["Ga", 1.0, 0.3333, 0.166], ["N", 0.0, 0.5, 0.1796], ["N", 0.1667, 0.8333, 0.1796], ["N", 0.0, 0.0, 0.1796], ["N", 0.1667, 0.3333, 0.1796], ["N", 0.3333, 0.6667, 0.1796], ["N", 0.3333, 0.1667, 0.1796], ["N", 0.5, 0.5, 0.1796], ["N", 0.6667, 0.8333, 0.1796], ["N", 0.5, 0.0, 0.1796], ["N", 0.6667, 0.3333, 0.1796], ["N", 0.8333, 0.6667, 0.1796], ["N", 0.8333, 0.1667, 0.1796], ["Ga", 0.0, 0.5, 0.2213], ["Ga", 0.1667, 0.8333, 0.2213], ["Ga", 0.0, 0.0, 0.2213], ["Ga", 0.1667, 0.3333, 0.2213], ["Ga", 0.3333, 0.6667, 0.2213], ["Ga", 0.3333, 0.1667, 0.2213], ["Ga", 0.5, 0.5, 0.2213], ["Ga", 0.6667, 0.8333, 0.2213], ["Ga", 0.5, 0.0, 0.2213], ["Ga", 0.6667, 0.3333, 0.2213], ["Ga", 0.8333, 0.6667, 0.2213], ["Ga", 0.8333, 0.1667, 0.2213], ["N", 0.1667, 0.6667, 0.2349], ["N", 0.3333, 1.0, 0.2349], ["N", 0.1667, 0.1667, 0.2349], ["N", 0.3333, 0.5, 0.2349], ["N", 0.5, 0.8333, 0.2349], ["N", 0.5, 0.3333, 0.2349], ["N", 0.6667, 0.6667, 0.2349], ["N", 0.8333, 1.0, 0.2349], ["N", 0.6667, 0.1667, 0.2349], ["N", 0.8333, 0.5, 0.2349], ["N", 0.0, 0.8333, 0.2349], ["N", 1.0, 0.3333, 0.2349], ["H", 0.3333, 1.0, 0.2566], ["H", 0.1667, 0.1667, 0.2566], ["H", 0.3333, 0.5, 0.2566], ["H", 0.5, 0.8333, 0.2566], ["H", 0.6667, 0.6667, 0.2566], ["H", 0.6667, 0.1667, 0.2566], ["H", 0.8333, 0.5, 0.2566], ["H", 0.0, 0.8333, 0.2566], ["H", 1.0, 0.3333, 0.2566], ["O", 0.178, 0.8488, 0.6391], ["Dy", 0.6251, 0.6706, 0.6612], ["O", 0.4732, 0.4861, 0.8169], ["O", 0.8105, 0.3141, 0.8358], ["O", 0.8873, 0.0897, 0.8174], ["O", 0.0026, 0.6627, 0.9126], ["O", 0.4805, 0.1088, 0.7925], ["O", 0.6575, 0.3299, 0.6374], ["O", 0.073, 0.3476, 0.7065], ["O", 0.9777, 0.687, 0.6936], ["O", 0.0463, 0.9793, 0.7965], ["O", 0.5476, 0.0501, 0.9053], ["O", 0.3286, 0.3587, 0.6913], ["Dy", 0.0024, 0.832, 0.9403], ["Ga", 0.9334, 0.025, 0.7743], ["Dy", 0.669, 0.9983, 0.9359], ["O", 0.6301, 0.4802, 0.6801], ["O", 0.6622, 0.8429, 0.6329], ["Dy", 0.2877, 0.3549, 0.7923], ["O", 0.7521, 0.2176, 0.7754], ["O", 0.182, 0.8379, 0.9612], ["Ga", 0.7172, 0.9341, 0.8315], ["O", 0.6396, 0.3373, 0.9592], ["O", 0.838, 0.1747, 0.9594], ["Dy", 0.1465, 0.2018, 0.7255], ["Dy", 0.151, 0.935, 0.7612], ["Dy", 0.2988, 0.5396, 0.713], ["Ga", 0.3677, 0.8392, 0.7239], ["O", 0.8314, 0.6786, 0.6395], ["O", 0.5212, 0.2387, 0.8464], ["O", 0.1259, 0.0842, 0.6851], ["Dy", 0.435, 0.3629, 0.8607], ["Dy", 0.9754, 0.7514, 0.8155], ["O", 0.9918, 0.9842, 0.7388], ["Dy", 0.2507, 0.6812, 0.8226], ["O", 0.5243, 0.6482, 0.7017], ["O", 0.6939, 0.0549, 0.7171], ["Ga", 0.0203, 0.6381, 0.7277], ["O", 0.1971, 0.8392, 0.7987], ["Dy", 0.0204, 0.8709, 0.6675], ["O", 0.1322, 0.3083, 0.9596], ["Dy", 0.0826, 0.4195, 0.8747], ["O", 0.2606, 0.2135, 0.8318], ["Dy", 0.1688, 0.1868, 0.9249], ["O", 0.868, 0.3185, 0.9067], ["O", 0.8092, 0.8738, 0.6816], ["Ga", 0.3398, 0.8442, 0.651], ["Dy", 0.5735, 0.9812, 0.7742], ["O", 0.0158, 0.0157, 0.9585], ["Dy", 0.8338, 0.5058, 0.6667], ["O", 0.3724, 0.9765, 0.7463], ["Dy", 0.1411, 0.7949, 0.8785], ["Ga", 0.8246, 0.9771, 0.6491], ["O", 0.287, 0.1731, 0.7565], ["Dy", 0.8589, 0.2636, 0.7314], ["O", 0.4845, 0.7978, 0.7438], ["O", 0.8133, 0.3105, 0.6863], ["O", 0.2866, 0.6109, 0.8635], ["O", 0.9851, 0.4798, 0.9613], ["Dy", 0.9941, 0.3272, 0.6619], ["O", 0.6695, 0.832, 0.9634], ["O", 0.7695, 0.5618, 0.7992], ["O", 0.4955, 0.4965, 0.6332], ["Ga", 0.4556, 0.1748, 0.7479], ["Dy", 0.1873, 0.6503, 0.9393], ["O", 0.6314, 0.3831, 0.9021], ["Dy", 0.5964, 0.1216, 0.6818], ["O", 0.3335, 0.6845, 0.6388], ["O", 0.5083, 0.5081, 0.9577], ["O", 0.1582, 0.312, 0.6379], ["O", 0.1619, 0.444, 0.8098], ["O", 0.1989, 0.668, 0.7255], ["Dy", 0.6975, 0.8419, 0.7252], ["O", 0.6804, 0.6378, 0.7479], ["O", 0.9821, 0.4848, 0.638], ["Ga", 0.5187, 0.3613, 0.6508], ["O", 0.5076, 0.9909, 0.9622], ["Dy", 0.6332, 0.6802, 0.7959], ["O", 0.9779, 0.7169, 0.7587], ["O", 0.8684, 0.4684, 0.7389], ["O", 0.5425, 0.8317, 0.8111], ["O", 0.011, 0.2177, 0.7632], ["Ga", 0.2319, 0.2321, 0.6619], ["Dy", 0.8162, 0.4747, 0.9302], ["Ga", 0.9894, 0.3309, 0.9413], ["O", 0.5604, 0.7726, 0.9129], ["O", 0.7422, 0.9124, 0.7707], ["Dy", 0.9366, 0.2928, 0.8031], ["O", 0.6781, 0.002, 0.863], ["Dy", 0.0441, 0.0747, 0.8452], ["O", 0.9854, 0.9922, 0.6339], ["Ga", 0.5039, 0.3563, 0.9356], ["O", 0.1652, 0.9838, 0.9099], ["O", 0.832, 0.1422, 0.639], ["Ga", 0.7856, 0.5567, 0.7598], ["Dy", 0.3215, 0.0362, 0.8258], ["O", 0.083, 0.2196, 0.8809], ["O", 0.4015, 0.8986, 0.6876], ["O", 0.8342, 0.6473, 0.96], ["Dy", 0.6502, 0.3158, 0.8055], ["O", 0.372, 0.325, 0.9062], ["O", 0.1389, 0.4606, 0.9168], ["Dy", 0.4644, 0.8299, 0.879], ["O", 0.3017, 0.8129, 0.9092], ["O", 0.5845, 0.3605, 0.7609], ["Dy", 0.682, 0.221, 0.8759], ["O", 0.0912, 0.9128, 0.849], ["Ga", 0.5212, 0.6759, 0.9459], ["Dy", 0.5207, 0.4419, 0.7217], ["O", 0.5083, 0.2185, 0.7091], ["O", 0.3614, 0.6626, 0.9628], ["O", 0.0542, 0.6374, 0.8421], ["O", 0.783, 0.8066, 0.8286], ["O", 0.3473, 0.1879, 0.9564], ["O", 0.3374, 0.883, 0.8505], ["Dy", 0.3667, 0.0123, 0.9322], ["O", 0.3534, 0.2018, 0.6391], ["O", 0.4948, 0.0076, 0.6376], ["O", 0.3326, 0.4385, 0.7474]]}, "definitions": "The barrier for holes is the channel's valence edge less the insulator's, and that for electrons is the insulator's conduction edge less the channel's. By our own rule, the glass's valence edge passes over one filled level for every 20 anions, which in oxides usually puts it 0.2 to 0.7 eV under the highest, and with nitrogen can put it further. Its conduction edge passes over up to as many empty levels that are spread over fewer than ten atoms.", "notes_on_the_results": {"known_limit": "Against 12 measured cases on GaN and SiC, ten of this method's conduction edges were within about 0.8 eV, as often high as low. MgO's was about 3 eV too low, and that of an oxide of Al and Ti 1.5 eV too high. So a change in the barrier for electrons between insulators was no better than predicting none. Where our DFT code holds a lanthanide's 4f shell in the core, it uses pslibrary's PAW files with an added f projector. That projector was set by agreement with VASP, so a repeat in VASP isn't wholly independent. "}, "run_times": ["r²SCAN and HSE06 on the channel's crystal in our DFT code (4 atoms): 11 s on 16 vCPUs (Intel Xeon).", "melt, quench and vibrations of the glass with PET-MAD, 6 runs (100 atoms): 1,215 to 1,821 s each on 4 vCPUs (AMD EPYC, Intel Xeon).", "r²SCAN relaxation of the glass in our DFT code, 6 runs (100 atoms): 254 to 564 s each on 16 vCPUs (AMD EPYC, Intel Xeon).", "levels of the glass in our DFT code, once with HSE06 and twice with dielectric-dependent PBE0, 6 runs (100 atoms): 234 to 419 s each on 16 vCPUs (AMD EPYC).", "melt and quench of the insulator on the channel with PET-MAD, 10 runs (287 atoms): 783 to 1,581 s each on 16 vCPUs (AMD EPYC, Intel Xeon).", "r²SCAN relaxation of the stack in our DFT code, 10 runs (377 atoms): 575 to 820 s each on 16 vCPUs (AMD EPYC, Intel Xeon)."]}